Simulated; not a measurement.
{"series": "Ir(CH2CHCH2)* → Ir(CH2CHCH)* + H* on IrSi(011)", "what_changes": "the layer that covers the face", "about": "These values are gathered from the members' own records, and the series may have further members that aren't given here. A pair of members is compared in the methods that have both. The methods disagree on it if two put it in opposite orders, each by more than any stated margin, and it's otherwise too close to tell if one is within that margin. Signs are counted likewise. A percentage is null where the mean size is within the margin. Agreement between methods doesn't show that they're right.", "quantities": [{"quantity": "the top above the reactants, in eV", "methods_and_checks": ["Plane-wave PAW DFT. rev-vdW-DF2 made the structures and vibrations, from starts that learned potentials proposed, and r²SCAN+rVV10, optB88-vdW and RPBE are single points on those structures. optB88-vdW is close kin to rev-vdW-DF2, so their agreement shows little. RPBE has no dispersion, so it binds large fragments too weakly, to the slab and to each other. A star marks what is adsorbed. Energies are electronic, with no zero-point energy unless they say so. PET-MAD ran with D3 dispersion. A covered cell keeps its whole layer, and no barrier to getting through that is counted. Against 15 barriers of small molecules on Ru, Rh, Ir and NiAl, derived from measurements (three are those of functionals that match molecular beams, one of them RPBE), the mean absolute error was 0.41 eV (46% of the mean size) in rev-vdW-DF2, 0.50 (55%) in r²SCAN+rVV10, 0.35 (39%) in optB88-vdW and 0.16 (18%) in RPBE. On average rev-vdW-DF2 put the 7 from the gas 0.56 eV (77%) too low, the 5 splittings on the surface 0.29 eV (31%) too low and the 3 recombinations 0.28 eV (22%) too high. In rev-vdW-DF2, 29 differences between them of over 0.2 eV (0.87 on average) were 58% off, and 86% had the right sign. So rev-vdW-DF2 missed our pass mark (0.2 eV and 25%, with differences under 50% off and 85% right in sign). RPBE met it. Trends between faces are barely tested. No measured case had a halogen, a precursor or a large ligand, or was on Mo or a silicide. That check is of clean faces. Among spectators only two values were checked, water's binding among O on Ru and CO's barrier to burning among O on Rh (with 0.44 of a layer, against the measured 0.5), and the mean absolute error was 0.18 eV (20% of the mean size) in rev-vdW-DF2, 0.33 (37%) in r²SCAN+rVV10, 0.18 (21%) in optB88-vdW and 0.27 (30%) in RPBE. These are too few for a pass."], "members": [{"member": "none", "rev-vdW-DF2": 1.46, "r²SCAN+rVV10": 1.49, "optB88-vdW": 1.56, "RPBE": 1.62}, {"member": "Cl*, 4 in the cell, or 2.5 a nm²", "note": "Its own record lists doubts.", "rev-vdW-DF2": 1.94, "r²SCAN+rVV10": 2.1, "optB88-vdW": 1.96, "RPBE": 1.92}, {"member": "Si*, 24 in the cell, or 15.3 a nm²", "note": "Its own record lists doubts.", "rev-vdW-DF2": 2.38, "r²SCAN+rVV10": 2.5, "optB88-vdW": 2.4, "RPBE": 2.45}], "agreement": {"margin": 0.05, "all methods but RPBE": {"on_each_member's_sign": {"agree": 3, "disagree": 0}, "on_each_pair's_order": {"agree": 3, "disagree": 0}}, "all methods": {"on_each_member's_sign": {"agree": 3, "disagree": 0}, "on_each_pair's_order": {"agree": 3, "disagree": 0}}, "r²SCAN+rVV10 against rev-vdW-DF2": {"on_each_member's_sign": {"agree": 3, "disagree": 0}, "on_each_pair's_order": {"agree": 3, "disagree": 0}, "mean_difference": 0.103, "mean_absolute_difference_as_percent_of_the_mean_size": 5.4, "mean_absolute_difference_in_changes_between_members_as_percent_of_their_mean_size": 14.1}, "optB88-vdW against rev-vdW-DF2": {"on_each_member's_sign": {"agree": 3, "disagree": 0}, "on_each_pair's_order": {"agree": 3, "disagree": 0}, "mean_difference": 0.0467, "mean_absolute_difference_as_percent_of_the_mean_size": 2.4, "mean_absolute_difference_in_changes_between_members_as_percent_of_their_mean_size": 8.7}, "RPBE against rev-vdW-DF2": {"on_each_member's_sign": {"agree": 3, "disagree": 0}, "on_each_pair's_order": {"agree": 3, "disagree": 0}, "mean_difference": 0.07, "mean_absolute_difference_as_percent_of_the_mean_size": 4.3, "mean_absolute_difference_in_changes_between_members_as_percent_of_their_mean_size": 19.6}}}]}